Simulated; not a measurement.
{"formula": "La2Mo2O9", "space_group": "P1", "property": "second-order optical susceptibility", "method": {"name": "r²SCAN perturbation theory to third order, for the electrons at low frequency with the ions held", "program": "The DFT code, with our own scripts for the figures over directions", "known_error": "In our tests on 17 crystals with gaps over 1.5 eV in r²SCAN, a main entry was typically 15% from the one measured with infrared light and at worst 3 times it, in NaNO₂, and small entries were far rougher."}, "notes": ["The response has local fields but no excitons, and keeps r²SCAN's own gap, which is about 3.1 eV on its k-mesh, though a mesh can miss the band edges.", "d is half of χ⁽²⁾, in Voigt's notation with x along a and y in the plane of a and b. Symmetry, and Kleinman's at low frequency, gives the entries that aren't listed, and all change sign in the inverted crystal.", "A powder's d is Kurtz and Perry's root mean square over orientations, which ignores phase matching. The largest d is a size, without its sign.", "Miller's ratio is the powder's d over the cube of the mean linear susceptibility.", "The remaining notes are on the crystal's structure and ground state.", "In a wide-gap oxide of Ti, V, Nb, Ta, Mo or W, the gap in r²SCAN is typically 0 to 15% below the measured edge of absorption, by our tests."], "caution": "The crystal's structure or ground state is in some doubt; see the notes after the results.", "structure": {"cell": {"a": 7.049, "b": 7.21, "c": 7.323, "alpha": 93.56, "beta": 90.48, "gamma": 88.6}, "sites": [["La", "1a", 0, 0, 0], ["La", "1a", 0.2243, 0.4189, 0.3032], ["La", "1a", 0.5139, 0.2349, 0.8321], ["La", "1a", 0.744, 0.7601, 0.5812], ["Mo", "1a", 0.0463, 0.4173, 0.7728], ["Mo", "1a", 0.1914, 0.9126, 0.4744], ["Mo", "1a", 0.5294, 0.7876, 0.0215], ["Mo", "1a", 0.7017, 0.2966, 0.3609], ["O", "1a", 0.0478, 0.0057, 0.6553], ["O", "1a", 0.1965, 0.3296, 0.9676], ["O", "1a", 0.212, 0.0704, 0.3015], ["O", "1a", 0.2578, 0.3506, 0.6272], ["O", "1a", 0.3657, 0.681, 0.1657], ["O", "1a", 0.3533, 0.9614, 0.9479], ["O", "1a", 0.4094, 0.8444, 0.5642], ["O", "1a", 0.5364, 0.256, 0.1753], ["O", "1a", 0.5798, 0.5974, 0.8576], ["O", "1a", 0.5673, 0.4993, 0.4459], ["O", "1a", 0.6667, 0.1195, 0.5116], ["O", "1a", 0.7178, 0.8383, 0.1839], ["O", "1a", 0.7033, 0.9432, 0.8522], ["O", "1a", 0.8563, 0.2843, 0.8597], ["O", "1a", 0.9132, 0.2711, 0.2247], ["O", "1a", 0.9069, 0.4335, 0.5476], ["O", "1a", 1.02, 0.6583, 0.8346], ["O", "1a", 1.0519, 0.7246, 0.3853]], "relaxed_in": "r²SCAN", "starting_structure": "a calculated one from the Materials Project"}, "values": {"powder_d_pm_per_V": 2.29, "largest_d_with_pump_and_harmonic_polarised_alike_pm_per_V": 4.32, "light_polarised_for_that_d": "at θ = 60° from z and φ = −175° from x", "d_pm_per_V": {"d11": 3.39, "d23": 1.28, "d31": -1.14, "d13": 1.04, "d12": -0.97, "d33": -0.94, "d22": 0.74, "d32": -0.69, "d14": -0.64, "d16": -0.62}, "refractive_indices_for_light_polarised": {"at θ = 69° from z and φ = 83° from x": 2.024, "at θ = 22° from z and φ = −120° from x": 2.11, "at θ = 82° from z and φ = −10° from x": 2.134}, "miller_ratio_pm_per_V": 0.06}, "ground_state": {"method": "r²SCAN", "program": "dft", "energy_above_hull_meV_per_atom": 18, "magnetic_order": "none"}, "notes_on_the_results": {"notes": ["The remaining notes are on the crystal's structure and ground state.", "The crystal's relaxation moved far from the starting structure.", "Another structure of this formula, one built by analogy in space group P-1, lies 18 meV per atom below the crystal."]}, "run_times": {"this_property": ["r²SCAN DFPT Raman tensors and χ⁽²⁾ with their ground state (26 atoms, 3×3×3 k-mesh, further k-points of its own for the field's response): 3.8 min on 16 vCPUs (AMD EPYC)."]}}